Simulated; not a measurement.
{"formula": "Pu6VO12", "space_group": "P-1", "property": "plasma frequency and Fermi velocity", "method": {"name": "r²SCAN+U (U = 1 eV on Pu and 1 eV on V)", "program": "The DFT code and BoltzTraP2 26.3.1", "known_error": "In our tests on 28 metals, its plasma frequencies missed the measured ones by 13% in the median and were mostly too high, most of all in the magnets Fe and FeSn, at 1.7 and 2.6 times the measured."}, "notes": ["BoltzTraP2 interpolated the bands from 1192 irreducible k-points. The sums over the Fermi surface are at 300 K, without spin–orbit coupling. The plasma frequency is Drude's, unscreened. All electrons are taken to have one mean free path λ, which isn't calculated. Correlations that make electrons heavier are left out.", "In reality an actinide's 5f bands are much changed by spin–orbit coupling and by correlation, which are left out, so these figures are only a rough guide wherever those bands reach the Fermi level.", "These figures depend on the U, and this method can leave a real Mott insulator metallic.", "These are the figures of the magnetic order that is given, and can change much with that order.", "The remaining notes are on the crystal's structure and ground state.", "An order of f orbitals can distort a crystal far more here than it really does.", "r²SCAN+U can choose the wrong magnetic order, or give one to a crystal that really has none."], "caution": "Some of these results are doubtful; see the notes after them.", "structure": {"cell": {"a": 6.523, "b": 6.565, "c": 6.604, "alpha": 99.37, "beta": 98.62, "gamma": 98.51}, "sites": [["Pu", "2i", 0.1374, 0.5984, 0.2892], ["Pu", "2i", 0.2876, 0.1344, 0.6], ["Pu", "2i", 0.3989, 0.7125, 0.8659], ["V", "1a", 0, 0, 0], ["O", "2i", 0.0491, 0.6969, 0.9407], ["O", "2i", 0.063, 0.942, 0.3146], ["O", "2i", 0.1763, 0.4372, 0.5876], ["O", "2i", 0.2989, 0.0625, 0.9409], ["O", "2i", 0.4109, 0.8264, 0.5575], ["O", "2i", 0.4489, 0.601, 0.1808]], "relaxed_in": "r²SCAN+U (U = 1 eV on Pu and 1 eV on V)", "starting_structure": "a calculated one from the Alexandria database"}, "values": {"plasma_frequency_eV": 0.29, "rms_fermi_velocity_1e5_m_per_s": 0.34, "resistivity_times_mean_free_path_1e-16_ohm_m2": 216, "lowest_plasma_frequency_eV": 0.19, "highest_plasma_frequency_eV": 0.39, "resistivity_times_mean_free_path_along_best_axis_1e-16_ohm_m2": 136, "resistivity_times_mean_free_path_along_worst_axis_1e-16_ohm_m2": 398, "spin_polarisation_of_current_percent": 100}, "ground_state": {"method": "r²SCAN+U", "program": "dft", "energy_above_hull_meV_per_atom": 47, "magnetic_order": "ferromagnetic", "kind_of_order_is_decided_in_this_method": false}, "notes_on_the_results": {"notes": ["The plasma frequency is 0.39 eV at 18° from [111], 0.26 at 14° from [1−1−1] and 0.19 at 18° from [01−1], with a root mean square of 0.29.", "The resistivity times λ is 136 × 10⁻¹⁶ Ω m² at 19° from [111], 249 at 10° from [1−1−1] and 398 at 18° from [01−1], with a harmonic mean of 216.", "The mean plasma frequency is 0.29 eV for the majority spin and 0.00 eV for the minority spin, which add in squares. In these sums the two spins have 0.40 and 0.00 states per eV and atom. With one relaxation time, the current's spin polarisation is 100%, in favour of the majority spin.", "A plasma frequency under 0.2 eV may be mostly the k-mesh's noise.", "The remaining notes are on the crystal's structure and ground state.", "The crystal's relaxation began in space group R-3 with 19 atoms in the primitive cell, and didn't keep that symmetry.", "The ground state's moments on plutonium are the spins alone, without the orbital moments that spin–orbit coupling brings. The real moments on plutonium, and their order, may be quite different, or they may vanish.", "The magnetic order is undecided, since the lowest states are too close to rank with confidence.", "The crystal comes out as a metal with its U, which suits insulators: a U favours moments, and an order of charges or orbitals that would open a gap can be missed."]}, "run_times": {"this_property": ["r²SCAN+U single point with band energies, 7 runs (19 atoms, 384 k-points, spin-polarised): from 7.8 min (bands at 158 k-points) to 18 min (bands at 397 k-points) on 16 vCPUs (Intel Xeon), summing to 83 min.", "BoltzTraP2, band interpolation and Boltzmann transport, 3 runs (19 atoms, 8 bands): from 5 s (158 irreducible k-points) to 16 s (1,192 irreducible k-points) on 4 vCPUs (Intel Xeon), summing to 27 s.", "Together these used 22 vCPU-hours."]}}